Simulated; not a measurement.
{"formula": "Ti3IrS8", "space_group": "R-3m", "property": "one free layer's structure and bands, and the energy to peel it off the crystal", "method": {"name": "r²SCAN+rVV10", "program": "dft", "known_error": "In our tests its exfoliation energies lay within the wide scatter of measurements for three crystals and 35% under the one measurement for a fourth, and of gapless layers only graphene has been compared, whose work function it put 0.3 eV too low."}, "notes": ["The layer's values leave out spin–orbit coupling.", "The shortest contact between the crystal's layers is S–S.", "The layer was relaxed with about 14 Å of vacuum between its images, keeping its symmetry, and wasn't tested for distortions or unstable vibrations. Its cell is converged to about 0.3% by its stress, with any steps made between relaxations in fixed cells.", "The space group and the ground state are the bulk crystal's, as are the sizes of the errors in the later notes, though their warnings about the method hold for the layer too."], "caution": "Some of these results are doubtful; see the notes after them.", "values": {"exfoliation_energy_meV_per_Å2": 19.8, "exfoliation_energy_meV_per_atom": 64, "exfoliation_energy_from_a_better_stacking_meV_per_Å2": 22.0, "layer_band_gap_eV": 0.0, "layer_states_at_fermi_level_per_eV_per_atom": 0.45, "layer_work_function_eV": 6.2, "layer_magnetic_order": "none", "layer_thickness_between_outermost_nuclei_Å": 2.89, "layer_strain_when_freed_percent": 0.0, "layer_spacing_in_the_crystal_Å": 6.0, "shortest_contact_between_layers_Å": 3.65}, "structure": {"free_layer": {"layer_group_in_its_standard_setting": "p-3m1", "cell": {"a": 6.677, "b": 6.677, "gamma": 120.0}, "columns": ["element", "x", "y", "height_Å"], "atoms": [["Ti", 0.0, 0.5, 0.0], ["Ti", 0.5, 0.0, 0.0], ["Ti", 0.5, 0.5, 0.0], ["Ir", 0.0, 0.0, 0.0], ["S", 0.1653, 0.3305, -1.445], ["S", 0.1653, 0.8347, -1.445], ["S", 0.6695, 0.8347, -1.445], ["S", 0.6667, 0.3333, -1.444], ["S", 0.3333, 0.6667, 1.444], ["S", 0.3305, 0.1653, 1.445], ["S", 0.8347, 0.1653, 1.445], ["S", 0.8347, 0.6695, 1.445]], "relaxed_in": "r²SCAN+rVV10"}, "bulk_crystal": {"cell": {"a": 6.677, "c": 18.01}, "sites": [["Ti", "9d", 0.5, 0, 0.5], ["Ir", "3b", 0, 0, 0.5], ["S", "6c", 0, 0, 0.2468], ["S", "18h", 0.1653, 0.8347, 0.5803]], "relaxed_in": "r²SCAN+rVV10", "starting_structure": "a calculated one from the Alexandria database"}}, "ground_state": {"method": "r²SCAN+rVV10", "program": "dft", "energy_above_hull_meV_per_atom": 86, "magnetic_order": "none"}, "notes_on_the_results": {"notes": ["By an estimate from runs of rigid layers, the crystal would gain 2.2 meV/Å² by sliding its layers to another stacking.", "The remaining notes are on the crystal's structure and ground state.", "The crystal's relaxation began in space group C2/m with 12 atoms in the primitive cell, and ended within 0.03 Å of the higher symmetry of space group R-3m.", "Spin–orbit coupling takes the ground state's density of states at the Fermi level from 0.47 to 0.57 per eV per atom."]}, "run_times": {"this_property": ["r²SCAN+rVV10 single point, 11 runs (12 atoms): from 10 s (81 k-points, cell with vacuum) to 30 s (891 k-points) on 16 vCPUs (AMD EPYC), summing to 3.6 min.", "r²SCAN+rVV10 single point (12 atoms, 81 k-points, cell with vacuum): 14 s on 4 vCPUs (AMD EPYC).", "r²SCAN+rVV10 relaxation in a fixed cell, 2 runs (12 atoms, 81 k-points, cell with vacuum): 8 s (4 steps) and 9 s (2 steps) on 16 vCPUs (AMD EPYC).", "r²SCAN+rVV10 single point with band energies (12 atoms, 81 k-points, bands at 57 k-points, cell with vacuum): 11 s on 16 vCPUs (AMD EPYC).", "Together these used 66 vCPU-minutes."]}}